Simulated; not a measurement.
{"formula": "Mg3P2", "space_group": "Ia-3", "property": "point defect", "of": {"defect": "interstitial P"}, "method": {"name": "r²SCAN supercell at one k-point, searched from several starting structures in PBEsol, corrected for its size, and set against HSE06's band edges", "program": "VASP 6.6.1, with our DFT code for the band edges and the permittivity, and pydefect 0.10.1 for the correction"}, "notes": ["Aligned by the mean electrostatic potential, HSE06's valence-band top lies 0.31 eV below r²SCAN's, and its conduction-band bottom 0.03 eV below r²SCAN's, whose gap is 1.97 eV with the supercell's settings. Unless it is said below, a deep level stays put while those edges move, so its depth changes by that edge's shift.", "The remaining notes are on the crystal's structure and ground state.", "The gap in r²SCAN is typically 20 to 30% too narrow, by our tests."], "caution": "Some of these results are doubtful; see the notes after them.", "structure": {"cell": {"a": 12.011}, "sites": [["Mg", "48e", 0.1038, 0.1362, 0.6299], ["P", "8a", 0, 0, 0], ["P", "24d", 0.2737, 0, 0.25]], "relaxed_in": "r²SCAN", "starting_structure": "a measured one from the Crystallography Open Database"}, "values": {"host_band_gap_eV": 2.24, "stable_charges": [3, 0, -1], "further_charges_may_be_stable": true, "transition_levels": [{"charges": "+3/0", "above_valence_band_eV": 0.73, "below_conduction_band_eV": 1.51}, {"charges": "0/-1", "above_valence_band_eV": 1.54, "below_conduction_band_eV": 0.7}], "formation_energy_with_fermi_level_at_valence_band_top_eV": {"+3": -0.49, "+2": 0.39, "+1": 1.1, "0": 1.71, "-1": 3.25}, "formation_energy_with_fermi_level_in_mid_gap_eV": 1.71, "growth_for_these_energies": {"favours_the_defect": "most", "chemical_potentials_from_elements_at_0_K_eV": {"P": -0.19}, "in_equilibrium_with": ["solid MgP₄ from the Materials Project"]}, "opposite_growth": {"chemical_potentials_from_elements_at_0_K_eV": {"P": -2.06}, "in_equilibrium_with": ["elemental Mg"], "adds_to_formation_energy_eV": 1.87}, "unpaired_electrons": {"+3": 0, "0": 1, "-1": 0}, "capture_of_a_carrier": {"charge_before": 3, "captures": "electron", "zero_phonon_line_eV": 1.36, "relaxation_energy_eV": 0.57, "mean_phonon_energy_meV": 28, "huang_rhys_factor": 20.6, "classical_barrier_to_nonradiative_capture_eV": 0.27, "emission_peak_if_radiative_eV": 0.79, "emission_width_at_300_K_eV": 0.42}}, "ground_state": {"method": "r²SCAN", "program": "our DFT code", "energy_above_hull_meV_per_atom": 0, "magnetic_order": "none"}, "notes_on_the_results": {"notes": ["Charges from +3 to −3 were calculated, in a supercell of 80 atoms whose images lie 12.0 Å apart. There, at one mean-value k-point, away from Γ, VASP relaxed 29 defect structures with PBEsol, and then, with r²SCAN, the best at each charge that the defect held. A relaxation stops, often at its first step in the second functional, once it is predicted to gain under 4 meV more in the first or 8 meV in the second, and that gain is counted. One that runs out of steps may have up to 50 meV left. The size correction (after Kumagai and Oba) uses a static permittivity of 11.0.", "The level (+3/0) takes more than one electron at once (negative U), and there the charge +2 lies 0.15 eV higher and +1 lies 0.12 eV higher.", "At a charge of −1, it has 1 P at 2.23 Å and 3 Mg at 2.44 Å, and one P atom has moved 1.1 Å away from it. At a charge of 0, with one unpaired electron and 69% of the atoms' spin on two P, it has 1 P at 2.15 Å and 3 Mg at 2.47 to 2.58 Å, and one P atom has moved 1.1 Å away from it. At a charge of +3, it has 3 P at 2.23 to 2.28 Å, and one Mg atom has moved 2.6 Å away from it.", "From its element at 0 K, whatever else that would form, it costs 0.19 eV less.", "At a charge of +3 the defect can capture an electron from the conduction-band bottom, which frees 1.36 eV. The atoms then move, by 3.2 amu^½ Å in mass-weighted distance, and give 0.57 eV to phonons, so the emission peaks at 0.79 eV. Of that relaxation, 0.10 eV is the correction for the cell's size, mostly for the ions' polarisation beyond it. The motion and its forces are only those within the cell. By the forces that set off that motion, the phonons' mean energy is 28 meV, and so the Huang–Rhys factor is 21. That makes the band 0.30 eV wide at half its height in the cold, and 0.42 eV at 300 K. The two states' parabolas cross 0.27 eV up, which is the classical barrier to capture without light. Any error in HSE06's gap passes into these energies. This capture is at the level (+3/+2), 0.88 eV above the valence-band top and 1.36 eV below the conduction-band bottom. That isn't among the levels above, since the state at a charge of +2 misses being stable by 0.15 eV where it comes nearest. In that state, with one unpaired electron and 60% of the atoms' spin on two P, it has 3 P at 2.28 to 2.64 Å, and one Mg atom has moved 2.5 Å away from it. Stiff modes rule the phonons' mean energy, so the Huang–Rhys factor is a lower bound. In our tests in GaN, this method's emission peaks were 0.15 to 0.9 eV too low.", "The search stops at a charge of +3, though the defect has more electrons to lose. So a level may be missing, and the formation energy too high where the Fermi level is low.", "With the Fermi level at the valence-band top, the formation energy is 9.42 eV at a charge of −3. By these runs that charge is never stable, and in a larger cell the defect may not keep it.", "With the Fermi level less than 0.16 eV above the valence-band top its energy is below zero, so it would form until it had pushed the Fermi level back.", "Each charge's spin was chosen at a k-point that splits degenerate levels, and in PBEsol unless another came close there, so a higher one may be the true one. Only its likeliest places were calculated, so a lower one may have been missed. At a charge of +3 it has pushed one Mg so far that it may have taken that atom's site, and left that atom as the interstitial. The two may then cost less apart. Only the nearest neighbours are listed, so longer bonds may be left out."], "on_the_method": {"known_error": "This sort of defect wasn't checked systematically, but donors' levels deeper than 0.1 eV were 0.4 eV from measured ones on average, and anion vacancies' 0.6 eV; formation energies were 0.5 eV off for Schottky and Frenkel pairs, nearly all in halides, and a like calculation of neutral oxygen vacancies was 0.8 eV off."}}, "run_times": {"this_property": ["Our DFT code, r²SCAN single point (40 atoms, 3×3×3 k-mesh): 14 s on 4 vCPUs (AMD EPYC).", "Our DFT code, HSE06 single point (40 atoms, 3×3×3 k-mesh): 93 s on 32 vCPUs (AMD EPYC).", "Our DFT code, r²SCAN single point with band energies (40 atoms, 3×3×3 k-mesh, bands at 4 k-points): 8 s on 16 vCPUs (AMD EPYC).", "Our DFT code, r²SCAN DFPT Γ-point phonons, permittivity and Born charges with their ground state (40 atoms, 3×3×3 k-mesh, further k-points of its own for the field's response): 2.4 min on 16 vCPUs (AMD EPYC).", "pydefect, finite-size charge corrections, 40 runs: 2 to 4 s each on 4 vCPUs, summing to 1.8 min.", "Its runs, timed or not, include those on the perfect crystal, and any on an element, but not those behind its hull of competing phases."]}}